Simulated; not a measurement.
{"formula": "CsMgPO4", "space_group": "P2_1/c", "property": "elastic stiffness", "method": {"name": "r²SCAN, from the stresses under strains of about 1% with the atoms relaxed, at 0 K", "program": "dft", "known_error": "In our tests of r²SCAN on semiconductors and insulators without moments, the bulk modulus was typically 6% from the measured one (167 crystals), and the shear modulus 4%, mostly too high (57)."}, "notes": ["The constants are the independent ones, in Voigt's notation, with x along a and y in the plane of a and b.", "The first three moduli are a polycrystal's, as Hill's means of Reuss's and Voigt's bounds, and they give the sound speeds and the Debye temperature. The hydrostatic bulk modulus is a single crystal's, in the limit of zero pressure. The minimum conductivity is Cahill's estimate of what vibrations alone would carry in the same solid fully disordered, at high temperature, and isn't the crystal's.", "An elastically stable crystal can still have unstable vibrations.", "The remaining notes are on the crystal's structure and ground state.", "The gap in r²SCAN is typically 20 to 30% too narrow, by our tests."], "structure": {"cell": {"a": 5.52, "b": 9.015, "c": 11.031, "beta": 119.34}, "sites": [["Cs", "4e", 0.0448, 0.0027, 0.2922], ["Mg", "4e", 0.3381, 0.6799, 0.5815], ["P", "4e", 0.3272, 0.2011, 0.0852], ["O", "4e", 0.0314, 0.2424, 0.4846], ["O", "4e", 0.3328, 0.0314, 0.0857], ["O", "4e", 0.4132, 0.2423, 0.732], ["O", "4e", 0.4716, 0.7385, 0.9625]], "relaxed_in": "r²SCAN", "starting_structure": "a measured one from the Crystallography Open Database"}, "values": {"bulk_modulus_GPa": 40.8, "shear_modulus_GPa": 17.0, "young_modulus_GPa": 44.8, "poisson_ratio": 0.32, "elastically_stable": true, "elastic_constants_GPa": {"C11": 84.7, "C12": 32.7, "C13": 29.3, "C22": 43.4, "C23": 32.0, "C33": 66.3, "C44": 21.5, "C55": 26.6, "C66": 11.3, "C15": 1.9, "C25": 2.8, "C35": 1.5, "C46": -0.7}, "density_g_per_cm3": 3.5, "hydrostatic_bulk_modulus_GPa": 39.1, "bulk_modulus_bounds_GPa": [39.1, 42.5], "shear_modulus_bounds_GPa": [15.4, 18.6], "universal_anisotropy_index": 1.1, "bulk_over_shear_modulus": 2.4, "young_moduli_along_x_y_z_GPa": [59.4, 23.0, 42.2], "linear_compressibilities_along_x_y_z_per_TPa": [3.61, 16.3, 5.68], "longitudinal_sound_speed_km_per_s": 4.26, "transverse_sound_speed_km_per_s": 2.2, "mean_sound_speed_km_per_s": 2.47, "debye_temperature_K": 285, "minimum_lattice_thermal_conductivity_W_per_m_K": 0.73}, "ground_state": {"method": "r²SCAN", "program": "dft", "energy_above_hull_meV_per_atom": 0, "magnetic_order": "none"}, "run_times": {"this_property": ["r²SCAN relaxation in a fixed cell for the elastic constants, 9 runs (28 atoms, 54 k-points): from 14 s (2 steps) to 43 s (7 steps) on 16 vCPUs (AMD EPYC), summing to 4.0 min."]}}